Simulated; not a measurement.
{"formula": "C6H15ClN4O2", "space_group": "P1", "property": "refractive index and optical absorption", "method": {"name": "r²SCAN+rVV10 by independent particles, moved to HSE06's gap, without excitons, local fields, phonons or spin–orbit coupling", "program": "dft", "known_error": "In our tests on three crystals of molecules or rare-gas atoms the refractive index was 6 to 9% too high, partly because their relaxed cells are denser than the measured ones."}, "notes": ["Local fields, which are strong in a molecule or a molecular ion, would lower the index most along its bonds, and can halve the birefringence, though they hardly changed a carbonate's.", "The onsets rest on HSE06's gap, which is too narrow in such crystals, and leave out excitons, which lower a real edge and so take back much of that error, or reverse it. In our two tests, that gap lay 0.3 and 0.4 eV above the measured edge of absorption.", "Coordinates of k are in the reciprocal axes of the conventional cell.", "The remaining notes are on the crystal's structure and ground state.", "In a crystal of molecules, the gap in r²SCAN+rVV10 was typically 35 to 45% narrower than by G₀W₀ in our tests."], "structure": {"cell": {"a": 5.024, "b": 9.348, "c": 10.146, "alpha": 87.23, "beta": 77.85, "gamma": 89.04}, "sites": [["C", "1a", 0, 0, 0], ["C", "1a", 0.0036, 0.0824, 0.2324], ["C", "1a", 0.1193, 0.4995, 0.7937], ["C", "1a", 0.1464, 0.4992, 0.6419], ["C", "1a", 0.3532, 0.61, 0.5718], ["C", "1a", 0.404, 0.6164, 0.4182], ["C", "1a", 0.5186, 0.4743, 0.3613], ["C", "1a", 0.6815, 0.9787, 0.4391], ["C", "1a", 0.8162, 0.3894, 0.9926], ["C", "1a", 0.8251, 0.1141, 0.3693], ["C", "1a", 0.8535, -0.0016, 0.1468], ["C", "1a", 0.902, 0.8904, 0.7996], ["H", "1a", 0.009, 0.1094, 0.9554], ["H", "1a", 0.0126, 0.574, 0.3816], ["H", "1a", 0.0726, 0.185, 0.1806], ["H", "1a", 0.0799, 0.2705, 0.4118], ["H", "1a", 0.0834, 0.6086, 0.8284], ["H", "1a", 0.099, 0.5222, 0.0422], ["H", "1a", 0.0633, 0.7483, 0.41], ["H", "1a", 0.1654, 0.1041, 0.4572], ["H", "1a", 0.1557, 0.9362, 0.6179], ["H", "1a", 0.1838, 0.0223, 0.2486], ["H", "1a", 0.2084, 0.9589, 0.9909], ["H", "1a", 0.2106, 0.3919, 0.6087], ["H", "1a", 0.2122, 0.6762, 0.2632], ["H", "1a", 0.2287, 0.028, 0.7491], ["H", "1a", 0.3088, 0.4595, 0.8199], ["H", "1a", 0.292, 0.7166, 0.6071], ["H", "1a", 0.4958, 0.2692, 0.9783], ["H", "1a", 0.5496, 0.5863, 0.5986], ["H", "1a", 0.5524, 0.7005, 0.3802], ["H", "1a", 0.5023, 0.3221, 0.1405], ["H", "1a", 0.5816, 0.7606, 0.8161], ["H", "1a", 0.6485, 0.0422, 0.1524], ["H", "1a", 0.6731, 0.1958, 0.3585], ["H", "1a", 0.6932, 0.8496, 0.9876], ["H", "1a", 0.7391, 0.8156, 0.6509], ["H", "1a", 0.7907, 0.3531, 0.8021], ["H", "1a", 0.8306, 0.8868, 0.1857], ["H", "1a", 0.8887, 0.4334, 0.1766], ["H", "1a", 0.8878, 0.188, 0.5506], ["H", "1a", 0.947, 0.5217, 0.6177], ["O", "1a", 0.3661, 0.3936, 0.3157], ["O", "1a", 0.4313, 0.9685, 0.4444], ["O", "1a", 0.7641, 0.449, 0.3653], ["O", "1a", 0.8298, 0.8844, 0.4815], ["N", "1a", 0.0022, 0.1733, 0.4542], ["N", "1a", 0.1129, 0.9535, 0.718], ["N", "1a", 0.155, 0.6565, 0.3675], ["N", "1a", 0.603, 0.3041, 0.0443], ["N", "1a", 0.7486, 0.7984, 0.7502], ["N", "1a", 0.8462, 0.9108, 0.9307], ["N", "1a", 0.8924, 0.4099, 0.8597], ["N", "1a", 0.9562, 0.4451, 0.0747], ["Cl", "1a", 0.3837, 0.6934, 0.0573], ["Cl", "1a", 0.5511, 0.1999, 0.7243]], "relaxed_in": "r²SCAN+rVV10", "starting_structure": "a measured one from the Crystallography Open Database"}, "values": {"refractive_index_at_long_wavelengths": 1.63, "electronic_permittivity": 2.66, "refractive_index_at_589_nm": 1.65, "refractive_index_at_589_nm_by_polarisation": {"at 31° from b": 1.59, "nearly perpendicular to the ab plane": 1.66, "at 30° from a": 1.69}, "birefringence_at_long_wavelengths": 0.1, "birefringence_at_589_nm": 0.105, "abbe_number": 55, "onset_of_direct_absorption_at_1_per_μm_eV": 6.61, "onset_above_band_gap_eV": 0.07, "onset_of_direct_absorption_at_10_per_μm_eV": 7.01, "direct_absorption_at_589_nm_per_μm": 0, "efficiency_of_an_ideal_solar_cell_0.5_μm_thick_by_direct_absorption_percent": 0.0}, "ground_state": {"method": "r²SCAN+rVV10", "program": "dft", "energy_above_hull_meV_per_atom": 85, "magnetic_order": "none"}, "notes_on_the_results": {"notes": ["Every transition is moved up by 1.13 eV, which makes the least direct gap 6.59 eV, as in HSE06. The band gap in HSE06 is 6.54 eV, and without phonons nothing is absorbed between the two.", "The transition across r²SCAN+rVV10's least direct gap, at a point near k = (0.3, 0.21, −0.29), is forbidden or nearly so: its Kane energy 2|p|²/m is under 0.01 eV. The first transition at that point whose mean Kane energy is 1 eV or more lies 1.11 eV higher.", "Some polarisation reaches 1 per μm at 6.60 eV, and at 6.77 eV all of them do, a spread of 0.18 eV. The first polarisation lies at 24° from c and the last at 34° from b, 84° apart.", "Up to 14 eV, the mean ε₂, smoothed by 0.1 eV, has peaks of 2.1 at 7.3 eV, 3.0 at 7.9 eV and 2.7 at 10.5 eV."]}, "run_times": {"this_property": ["HSE06 single point with band energies (56 atoms, 12 k-points, bands at 7 k-points): 37 s on 16 vCPUs (AMD EPYC).", "r²SCAN+rVV10 single point with independent-particle optics (56 atoms, 40 k-points, 20-point k-mesh for the optics, 200 bands, k·p interpolation between the k-points): 34 s on 16 vCPUs (AMD EPYC).", "r²SCAN+rVV10 single point with independent-particle optics (56 atoms, 40 k-points, 1 k-point for the optics, 86 empty bands): 40 s on 16 vCPUs (AMD EPYC).", "Together these used 30 vCPU-minutes."]}}